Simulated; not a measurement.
{"formula": "ZnCo2SbO6", "space_group": "P1", "property": "band gap and magnetic moments under pressure", "method": {"name": "r²SCAN+U (U = 2.3 eV on Co), from cells of slightly less and more volume with the shape and atoms relaxed, at 0 K", "program": "dft", "known_error": "In our tests of r²SCAN on nine mostly stiff crystals without moments, the gap's dE/d ln V was on average 1.0 eV from the measured one and its dE/dP 7 meV per GPa, though a soft crystal's error per GPa can be many times that, and those tests say nothing of a magnet's slopes."}, "notes": ["The slopes leave out spin–orbit coupling, which can change them.", "The remaining notes are on the crystal's structure and ground state.", "In our tests on oxides, the gap in r²SCAN with a U missed measured ones by 0.5 eV on average, and was about as often too wide as too narrow.", "r²SCAN+U can choose the wrong magnetic order, or give one to a crystal that really has none.", "With a U, an order of the d orbitals can distort a crystal far more than it really does."], "caution": "Some of these results are doubtful; see the notes after them.", "structure": {"cell": {"a": 5.08, "b": 5.136, "c": 5.46, "alpha": 62.25, "beta": 89.51, "gamma": 61.36}, "sites": [["Zn", "1a", 0, 0, 0], ["Co", "1a", 0.2677, 0.4615, 0.8158], ["Co", "1a", 0.7824, 0.4331, 0.3636], ["Sb", "1a", 0.4748, 0.0449, 0.439], ["O", "1a", 0.0738, 0.5222, 0.1682], ["O", "1a", 0.2024, 0.9317, 0.6584], ["O", "1a", 0.3899, 0.941, 0.1521], ["O", "1a", 0.5814, 0.2403, 0.6328], ["O", "1a", 0.6865, 0.2511, 0.1632], ["O", "1a", 0.8598, 0.5715, 0.6217]], "relaxed_in": "r²SCAN+U (U = 2.3 eV on Co)", "starting_structure": "a calculated one from the Alexandria database"}, "values": {"gap_slope_with_pressure_meV_per_GPa": -2.2, "gap_slope_with_log_volume_eV": 0.36, "least_direct_gap_slope_with_log_volume_eV": 0.18, "log_moment_slope_with_log_volume": 0.31, "hydrostatic_bulk_modulus_GPa": 166}, "ground_state": {"method": "r²SCAN+U", "program": "dft", "energy_above_hull_meV_per_atom": 97, "band_gap_eV": 0.77, "band_gap_with_spin_orbit_eV": 0.77, "magnetic_order": "antiferromagnetic"}, "notes_on_the_results": {"notes": ["With 2% less and more volume (steps of 0.02 in ln V), and the shape and atoms relaxed, in the same magnetic order, the pressure changes by +3.51 and −3.12 GPa, which is a bulk modulus of 166 GPa. Each 1% of volume changes a by 0.27%, b by 0.26% and c by 0.39%, and the angles too.", "The r²SCAN+U gap changes by −5 meV when squeezed and by +10 meV when stretched, so dE/d ln V is 0.36 eV and dE/dP is −2.2 meV per GPa. The two sides differ, so that slope is rough.", "The least direct gap changes by −1 meV when squeezed and by +6 meV when stretched, so its dE/d ln V is 0.18 eV and its dE/dP is −1.1 meV per GPa. The two sides differ, so that slope is rough.", "The integral of the spin density's size, which is 0.52 μB per atom, changes by −0.62% when squeezed and by +0.60% when stretched, so d ln m/d ln V is 0.31.", "A slope of under 1 eV in the volume is within the method's error, so even its sign is unsure.", "The remaining notes are on the crystal's structure and ground state.", "The crystal's relaxation began in space group R3 with 10 atoms in the primitive cell, and didn't keep that symmetry."]}, "run_times": {"this_property": ["r²SCAN+U relaxation in a fixed cell, 11 runs (20 atoms, 192 k-points, spin-polarised): from 1.9 min (4 steps) to 5.0 min (6 steps) on 16 vCPUs (AMD EPYC), summing to 40 min.", "r²SCAN+U single point with band energies, 3 runs (20 atoms, 192 k-points, bands at 97 k-points, spin-polarised): 53 to 58 s each on 16 vCPUs (AMD EPYC), summing to 2.8 min.", "Together these used 11 vCPU-hours."]}}